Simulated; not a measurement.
{"formula": "Pd6Au5As", "space_group": "Immm", "property": "band gap", "method": {"name": "HSE06, without phonons or spin–orbit coupling, but for the values that name the coupling", "program": "dft", "known_error": "In our tests HSE06 closed several narrow gaps, of up to 0.3 eV, and an optical one of 0.75 eV. A zero can also be false where the real crystal has a lower symmetry."}, "values": {"band_gap_eV": 0.0, "band_gap_with_spin_orbit_eV": 0.0}, "structure": {"cell": {"a": 4.359, "b": 7.034, "c": 12.641}, "sites": [["Pd", "4g", 0, 0.2943, 0], ["Pd", "8l", 0, 0.2212, 0.3477], ["Au", "2b", 0, 0.5, 0.5], ["Au", "4i", 0, 0, 0.1538], ["Au", "4j", 0.5, 0, 0.3021], ["As", "2c", 0.5, 0.5, 0]], "relaxed_in": "r²SCAN", "starting_structure": "a calculated one from the Alexandria database"}, "ground_state": {"method": "r²SCAN", "program": "dft", "energy_above_hull_meV_per_atom": 3, "band_gap_eV": 0.0, "band_gap_with_spin_orbit_eV": 0.0, "magnetic_order": "none"}, "notes_on_the_results": {"notes": ["When HSE06 is made self-consistent with spin–orbit coupling, there is still no gap."]}, "run_times": {"this_property": ["HSE06 single point with band energies (12 atoms, 96 k-points, bands at 9 k-points): 51 s on 16 vCPUs (AMD EPYC).", "r²SCAN+SOC single point with band energies (12 atoms, 135 k-points, with a search for the band edges over many further k-points): 69 s on 16 vCPUs (Intel Xeon).", "HSE06+SOC single point with band energies (12 atoms, 96 k-points, bands at 3 k-points): 5.5 min on 32 vCPUs (Intel Xeon).", "Together these used 3.5 vCPU-hours."]}}